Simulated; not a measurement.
{"formula": "Ca3P6O6N8", "space_group": "P-3", "property": "spin–orbit splittings at the band edges", "method": {"name": "r²SCAN with spin–orbit coupling", "program": "dft", "known_error": "In our tests on 11 semiconductors with no atom heavier than tellurium, r²SCAN's split-off energies were typically 5% under the measured ones (in Carrier and Wei, arXiv:cond-mat/0403409), while its gaps are usually too narrow, and its spin splittings have had only one test against measurement (Sakano et al., arXiv:1205.3005)."}, "notes": ["The bands, and so the gap, were made self-consistent with spin–orbit coupling, with no atom moved.", "The crystal has an inversion, which with time reversal keeps every level twofold, so no band's spins are split.", "The remaining notes are on the crystal's structure and ground state.", "The gap in r²SCAN is typically 20 to 30% too narrow, by our tests."], "structure": {"cell": {"a": 7.224, "c": 5.834}, "sites": [["Ca", "1a", 0, 0, 0], ["Ca", "2d", "1/3", "2/3", 0.1184], ["P", "6g", 0.1779, 0.3966, 0.6172], ["O", "6g", 0.0748, 0.3605, 0.8532], ["N", "2d", "1/3", "2/3", 0.5878], ["N", "6g", 0.0334, 0.3338, 0.3896]], "relaxed_in": "r²SCAN", "starting_structure": "a guess, made by putting other elements into another crystal's structure, and relaxing or resizing it with learned potentials"}, "values": {"r²SCAN_gap_without_the_coupling_eV": 4.83, "r²SCAN_gap_with_the_coupling_eV": 4.83, "valence_top_at": "A", "conduction_bottom_at": "Γ", "valence_spin_splitting_meV": 0, "valence_spin_splitting_coefficient_α_eV_Å": 0, "conduction_spin_splitting_meV": 0, "conduction_spin_splitting_coefficient_α_eV_Å": 0}, "ground_state": {"method": "r²SCAN", "program": "dft", "energy_above_hull_meV_per_atom": 4, "magnetic_order": "none"}, "notes_on_the_results": {"notes": ["Without the coupling, neither edge is a threefold level that lies clear of the other bands, so no split-off energy is given."]}, "run_times": {"this_property": ["r²SCAN+SOC single point with band energies (23 atoms, 4×4×4 k-mesh, with a search for the band edges over many further k-points): 15 s on 16 vCPUs (AMD EPYC)."]}}